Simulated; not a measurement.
{"formula": "Rb4K3O2I3", "space_group": "Immm", "property": "relaxed structure and formation energy", "method": {"name": "r²SCAN+rVV10", "program": "dft"}, "notes": ["A learned potential took the relaxation's first steps, and DFT finished it. No distortion of lower symmetry was looked for, except any that an order of spins or orbitals brings, so the crystal may be unstable against one.", "The values with spin–orbit coupling rest on a further run, with no atom moved. All the others leave it out.", "The hull is built from a list of measured and predicted phases of these elements, in the same method. Most of those were relaxed by a learned potential and then loosely by DFT, which in a few left the potential's cell as it was.", "A label such as Rb1 counts that element's sites, in the structure's order.", "The formation energy is relative to bcc Rb, bcc K, O₂ molecules and solid I₂.", "Our list of phases has no other structure of this formula, so none was compared.", "The gap in r²SCAN+rVV10 is typically 20 to 30% too narrow, by our tests."], "values": {"formation_energy_eV_per_atom": -1.472, "energy_above_hull_meV_per_atom": 9, "cohesive_energy_eV_per_atom": 2.82, "band_gap_eV": 1.26, "gap_is_direct": true, "least_direct_gap_eV": 1.26, "density_g_per_cm3": 3.49, "volume_Å3_per_atom": 34.56, "magnetic_order": "none", "formation_energy_with_spin_orbit_eV_per_atom": -1.465, "band_gap_with_spin_orbit_eV": 1.26, "least_direct_gap_with_spin_orbit_eV": 1.26, "dimensions_of_bonding": 3, "is_polar": false, "nearest_neighbours_Å": {"K–O": 2.64, "Rb–O": 2.68, "Rb–I": 3.71}, "neighbours": {"Rb1": "1 O at 2.68 Å, 5 I (1 at 3.74 and 4 at 3.81 Å) and 2 K at 3.76 Å [RbOI₅ octahedron]", "Rb2": "2 O at 2.75 Å (179° apart) and 4 I (2 at 3.71 and 2 at 3.72 Å) [RbO₂I₄ octahedron]", "K1": "2 O at 2.64 Å (180° apart), 4 K at 3.73 Å, 4 Rb at 3.81 Å and 4 I at 3.81 Å [KO₂I₄ octahedron]", "K2": "2 O at 2.64 Å (180° apart), 2 K at 3.73 Å, 6 Rb (2 at 3.76 and 4 at 3.81 Å) and 4 I (2 at 3.78 and 2 at 3.81 Å) [KO₂I₄ octahedron, angles 87 to 93°]", "O": "3 K at 2.64 Å and 3 Rb (1 at 2.68 and 2 at 2.75 Å)", "I1": "4 Rb at 3.72 Å and 8 K at 3.81 Å", "I2": "7 Rb (2 at 3.71, 1 at 3.74 and 4 at 3.81 Å) and 2 K at 3.78 Å"}, "shortest_distances_of_other_pairs_Å": {"Rb–Rb": 3.85}, "lowest_mixture_of_other_formulas": [{"formula": "Rb2K2OI2", "space_group": "I4/mmm", "share_of_atoms": 0.729, "formation_energy_eV_per_atom": -1.528, "structure_is_from": "OQMD"}, {"formula": "Rb3OI", "space_group": "P6_3/mmc", "share_of_atoms": 0.208, "formation_energy_eV_per_atom": -1.397}, {"formula": "K2O", "space_group": "Fm-3m", "share_of_atoms": 0.062, "formation_energy_eV_per_atom": -1.214, "structure_is_from": "the Materials Project"}], "energy_above_that_mixture_meV_per_atom": 9}, "structure": {"cell": {"a": 5.275, "b": 5.501, "c": 28.587}, "sites": [["Rb", "4i", 0, 0, 0.1862], ["Rb", "4j", 0.5, 0, 0.408], ["K", "2a", 0, 0, 0], ["K", "4j", 0.5, 0, 0.0923], ["O", "4i", 0, 0, 0.0925], ["I", "2c", 0.5, 0.5, 0], ["I", "4i", 0, 0, 0.3169]], "relaxed_in": "r²SCAN+rVV10", "before_relaxation": {"source": "a calculated one from the Alexandria database", "space_group": "Immm", "cell": {"a": 5.409, "b": 5.649, "c": 29.312}, "sites": [["Rb", "4i", 0, 0, 0.1854], ["Rb", "4j", 0.5, 0, 0.408], ["K", "2a", 0, 0, 0], ["K", "4j", 0.5, 0, 0.0922], ["O", "4i", 0, 0, 0.0923], ["I", "2c", 0.5, 0.5, 0], ["I", "4i", 0, 0, 0.317]]}}, "notes_on_the_results": {"notes": ["No moments survive from a start with parallel spins.", "The band gap is direct, at Γ."], "on_the_method": {"known_error": "On compounds with a large volume per atom in our tests, it missed measured formation enthalpies by 0.06 eV per atom and volumes by 1.7% on average. Its competing phases and elements may have used any of our builds. Put on one zero, their energies agreed within 0.13 meV per atom in nine of ten, but about one magnetic run in fifty ended in another state."}}, "run_times": {"relaxation_and_ground_state": ["The learned potential PET-MAD, first guess at the structure, which DFT may not use (12 atoms): 8 s on 4 vCPUs (AMD EPYC).", "r²SCAN+rVV10 single point, 3 runs (12 atoms): from 12 s (24 k-points) to 34 s (96 k-points) on 4 vCPUs (Intel Xeon), summing to 66 s.", "r²SCAN+rVV10 relaxation (12 atoms, 25 k-points, 6 steps): 28 s on 4 vCPUs (Intel Xeon).", "r²SCAN+rVV10 single point with band energies (12 atoms, 25 k-points, bands at 47 k-points): 5 s on 16 vCPUs (AMD EPYC).", "r²SCAN+rVV10 single point with band energies (12 atoms, 25 k-points, bands at 4 k-points): 22 s on 4 vCPUs (Intel Xeon).", "r²SCAN+rVV10+SOC single point with band energies (12 atoms, 24 k-points, bands at 9 k-points): 17 s on 16 vCPUs (Intel Xeon).", "Together these used 14 vCPU-minutes."]}}